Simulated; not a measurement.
{"formula": "Hf2Pt9Ge", "space_group": "P4/mmm", "property": "electric field gradients and quadrupole couplings", "method": {"name": "r²SCAN", "program": "dft", "known_error": "These runs use's own PAW data, which differ from the ground state's."}, "notes": ["The gradients are for atoms at rest. Vzz is the tensor's principal value of largest size. A coupling is the size of eQVzz/h, for the isotope's tabulated quadrupole moment Q (Stone, IAEA, INDC(NDS)-0833, 2021). A site's number counts its element's sites in the structure's order.", "Spin–orbit coupling is left out, which can move the gradients at and beside Hf and Pt. In our tests it moved some heavy elements' by next to nothing, and Bi's in Bi₂Se₃ by over half."], "caution": "Some of these results are doubtful; see the notes after them.", "structure": {"cell": {"a": 3.985, "c": 11.952}, "sites": [["Hf", "2g", 0, 0, 0.3315], ["Pt", "1c", 0.5, 0.5, 0], ["Pt", "2e", 0, 0.5, 0.5], ["Pt", "2h", 0.5, 0.5, 0.3321], ["Pt", "4i", 0, 0.5, 0.1658], ["Ge", "1a", 0, 0, 0]], "relaxed_in": "r²SCAN", "starting_structure": "a calculated one from the Alexandria database"}, "values": {"sites": {"Hf": {"Vzz_1e21_V_per_m2": 0.19, "asymmetry": 0.0, "isotope": "177Hf", "quadrupole_coupling_size_MHz": 15.9, "highest_NQR_line_MHz": 3.4}, "Pt1": {"Vzz_1e21_V_per_m2": -23.4, "asymmetry": 0.0, "Vzz_axis": "along c"}, "Pt2": {"Vzz_1e21_V_per_m2": -10.2, "asymmetry": 0.43, "Vzz_axis": "at right angles to c"}, "Pt3": {"Vzz_1e21_V_per_m2": -9.0, "asymmetry": 0.0, "Vzz_axis": "along c"}, "Pt4": {"Vzz_1e21_V_per_m2": -15.3, "asymmetry": 0.31, "Vzz_axis": "at right angles to c"}, "Ge": {"Vzz_1e21_V_per_m2": 0.31, "asymmetry": 0.0, "isotope": "73Ge", "quadrupole_coupling_size_MHz": 1.49, "highest_NQR_line_MHz": 0.248}}}, "ground_state": {"method": "r²SCAN", "program": "dft", "energy_above_hull_meV_per_atom": 74, "magnetic_order": "none"}, "notes_on_the_results": {"notes": ["By Löwdin's projections in the DFT code, Pt1's d orbitals hold 9.04 electrons, and dxy + dx²−y² − (dxz + dyz)/2 − dz² is −0.01, with z along the axis of Vzz; Pt2's d orbitals hold 8.98 electrons, and dxy + dx²−y² − (dxz + dyz)/2 − dz² is −0.02, with z along the axis of Vzz; Pt4's d orbitals hold 9.00 electrons, and dxy + dx²−y² − (dxz + dyz)/2 − dz² is −0.01, with z along the axis of Vzz. These counts move charge from anions to cations, so they compare only between sites with like neighbours, and to about 0.03 electron. A positive imbalance makes Vzz more positive, but uneven p orbitals, which aren't counted, often outweigh it.", "The gradient at Pt1, Pt2, Pt3 and Pt4 is what is left of large parts that cancel.", "At Hf and Ge, a coarser mesh of k-points may change the gradient by up to a quarter, or by 0.04 × 10²¹ V/m² where it is small.", "We haven't compared a gradient at Pt1, Pt2, Pt3 and Pt4 with measurement, so the known error doesn't cover it."]}, "run_times": {"this_property": ["r²SCAN single point with electric field gradients (12 atoms, 972 k-points): 77 s on 4 vCPUs (Intel Xeon).", "r²SCAN single point with electric field gradients on a coarser k-mesh as a check (12 atoms, 486 k-points): 65 s on 4 vCPUs (Intel Xeon).", "r²SCAN single point (12 atoms, 486 k-points): 68 s on 4 vCPUs (Intel Xeon).", "Together these used 14 vCPU-minutes."]}}